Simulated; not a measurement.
{"formula": "Sc3PtZn2", "space_group": "P-3m1", "property": "relaxed structure and formation energy", "method": {"name": "r²SCAN", "program": "dft", "known_error": "On alloys and other crystals with few anions or none in our tests, it missed measured formation enthalpies by 0.05 eV per atom and volumes by 1.5% on average. Its competing phases and elements may have used any of our builds. Put on one zero, their energies agreed within 0.13 meV per atom in nine of ten, but about one magnetic run in fifty ended in another state."}, "notes": ["A learned potential took the relaxation's first steps, and DFT finished it. No distortion of lower symmetry was looked for, except any that an order of spins or orbitals brings, so the crystal may be unstable against one.", "The values with spin–orbit coupling rest on a further run, with no atom moved. All the others leave it out.", "The hull is built from a list of measured and predicted phases of these elements, in the same method. Most of those were relaxed by a learned potential and then loosely by DFT, which in a few left the potential's cell as it was.", "In our tests the cohesive energies of 22 transition metals missed by 0.4 eV per atom on average, and a compound carries its elements' errors in proportion.", "The states at the Fermi level are averaged over about 0.1 eV.", "A label such as Sc1 counts that element's sites, in the structure's order.", "The formation energy is relative to hcp Sc (ferromagnetic in r²SCAN, unlike the real metal; the moments lower that metal by about 40 meV per Sc atom), fcc Pt and hcp Zn.", "Our list of phases has no other structure of this formula, so none was compared."], "values": {"formation_energy_eV_per_atom": -0.74, "energy_above_hull_meV_per_atom": 0, "cohesive_energy_eV_per_atom": 4.19, "band_gap_eV": 0.0, "states_at_fermi_level_per_eV_per_atom": 0.64, "unenhanced_sommerfeld_coefficient_mJ_per_K2_per_mol_of_atoms": 1.51, "density_g_per_cm3": 7.06, "volume_Å3_per_atom": 18.06, "magnetic_order": "none", "formation_energy_with_spin_orbit_eV_per_atom": -0.736, "band_gap_with_spin_orbit_eV": 0.0, "states_at_fermi_level_with_spin_orbit_per_eV_per_atom": 0.65, "dimensions_of_bonding": 3, "is_polar": false, "nearest_neighbours_Å": {"Sc–Zn": 2.83, "Sc–Pt": 2.85}, "neighbours": {"Sc1": "6 Zn at 2.83 Å, 2 Pt at 2.87 Å and 6 Sc at 3.33 Å", "Sc2": "5 Zn (1 at 2.83, 1 at 2.90 and 3 at 2.91 Å), 3 Pt at 2.85 Å and 6 Sc (3 at 3.26 and 3 at 3.33 Å)", "Pt": "8 Sc (6 at 2.85 and 2 at 2.87 Å) and 6 Zn at 3.35 Å", "Zn": "8 Sc (4 at 2.83, 1 at 2.90 and 3 at 2.91 Å), 3 Zn at 3.21 Å and 3 Pt at 3.35 Å"}, "lowest_mixture_of_other_formulas": [{"formula": "Sc6PtZn5", "space_group": "Cmmm", "share_of_atoms": 0.5, "formation_energy_eV_per_atom": -0.579, "structure_is_from": "Alexandria"}, {"formula": "Sc2PtZn", "space_group": "Fm-3m", "share_of_atoms": 0.5, "formation_energy_eV_per_atom": -0.891, "structure_is_from": "the Materials Project"}], "energy_above_that_mixture_meV_per_atom": -4}, "structure": {"cell": {"a": 4.673, "c": 5.73}, "sites": [["Sc", "1a", 0, 0, 0], ["Sc", "2d", "1/3", "2/3", 0.3411], ["Pt", "1b", 0, 0, 0.5], ["Zn", "2d", "1/3", "2/3", 0.8479]], "relaxed_in": "r²SCAN", "before_relaxation": {"source": "a calculated one from the Alexandria database", "space_group": "P-3m1", "cell": {"a": 4.701, "c": 5.761}, "sites": [["Sc", "1a", 0, 0, 0], ["Sc", "2d", "1/3", "2/3", 0.3405], ["Pt", "1b", 0, 0, 0.5], ["Zn", "2d", "1/3", "2/3", 0.8474]]}}, "notes_on_the_results": {"notes": ["The relaxed crystal is itself among the listed phases, one from Alexandria.", "No lower state came from starting with parallel or opposed spins."]}, "run_times": {"relaxation_and_ground_state": ["The learned potential PET-MAD, first guess at the structure, which DFT may not use (6 atoms): 18 s on 4 vCPUs (AMD EPYC).", "r²SCAN single point, 10 runs: from 6 s (6 atoms, 288 k-points, light settings) to 16 s (12 atoms, 144 k-points, spin-polarised, light settings) on 4 vCPUs (AMD EPYC), summing to 1.9 min.", "r²SCAN single point (12 atoms, 144 k-points, spin-polarised, light settings): 9 s on 16 vCPUs (AMD EPYC).", "r²SCAN relaxation (6 atoms, 448 k-points, 4 steps): 17 s on 4 vCPUs (AMD EPYC).", "r²SCAN single point with band energies (6 atoms, 525 k-points, bands at 231 k-points): 17 s on 4 vCPUs (AMD EPYC).", "r²SCAN single point with density of states (6 atoms, 144 k-points, 1,152-point k-mesh for the density of states): 10 s on 4 vCPUs (AMD EPYC).", "r²SCAN+SOC single point with density of states (6 atoms, 144 k-points, 1,152-point k-mesh for the density of states): 14 s on 16 vCPUs (AMD EPYC).", "Together these used 18 vCPU-minutes."]}}